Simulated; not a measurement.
{"conductor": "Al3Sc (L12)", "boundary": "Σ5 (310)[001] symmetric tilt boundary", "disorientation_deg": 36.9, "guest": "N as an interstitial", "series": ["The resistance that guests add to the Σ5 (310)[001] symmetric tilt boundary of Al3Sc (L12)", "The resistance that N adds to conductors' grain boundaries"], "method": "Landauer transmission at zero bias between two semi-infinite perfect crystals, from plane-wave PAW DFT in our DFT code, in r²SCAN, PBEsol and LAK (the meta-GGA of Lebeda, Aschebrock and Kümmel), all on one structure. The junction's potential comes from a slab of 157 atoms, with about 15 Å or more of each crystal, k-points that span 38 Å or more, a Gaussian smearing of 0.1 eV and no search for lower electronic states. Each crystal's potential comes from a bulk run of its own. The plane waves fade out smoothly around 510 eV in r²SCAN, 480 eV in PBEsol and 570 eV in LAK. The conductance per area, G, is averaged over the electrons' energies at 300 K, with the atoms at rest, and is summed over 520 inequivalent k-points in r²SCAN, which the program refined. With G₁ and G₂ the perfect crystals' ballistic conductances, the specific resistance is 1/G − (1/G₁ + 1/G₂)/2, a formula that takes the arriving electrons' directions to be randomised. 1 fΩ m² is 10⁻¹⁵ Ω m². Those sizes and methods are of the cell with 1.89 guests per nm². The clean boundary has the same cutoffs, in its own repeat.", "structure_found_by": "The clean boundary is flat, ordered and at 0 K. 14,203 trials on interatomic potentials, ranked by the learned potential PET-MAD, proposed its forms, at the crystal's own composition. r²SCAN relaxed the best in a periodic bicrystal, whose boundaries are about 15 Å apart, and this is the lowest that ended soundly, or the simplest that ties with it. It was then set between two perfect crystals at r²SCAN's lattice, which were held at the offset of that bicrystal's grains, and r²SCAN relaxed the 21 Å between them again, in a slab with about 7 Å or more of each. At 0.95 guests per nm², a learned potential proposed the guest's sites, r²SCAN relaxed 6 of them, and the lowest sound one was taken. Each denser cell starts from that site in a smaller repeat, with no new search, so it needn't be the lowest form at its coverage, and whether it would form wasn't calculated. Every cell was relaxed as a bicrystal with guests at one of its two boundaries, whose grains could part and slide, and then between perfect crystals as the clean one was. The guests are an ordered array, and not a random one. The dilute guest had no moment over 0.1 μB, so no cell has spin.", "tests": "On 15 ordered grain boundaries in 11 conductors, 25 Å of each crystal in the slab changed the resistance by at most 0.5%. Relaxing a region about 10 Å thicker around each of those boundaries changed its resistance by at most 2%. As a second code, SIESTA with TBtrans repeated 200 of our smaller ordered boundaries in PBEsol, on the same structures and by the same formula. Of those, 95 had a guest, and 183 were drawn at random. It gave no result on 2 more. Our DFT code's whole resistance differed from SIESTA's by a median 1.3%, and by at most 20%. In seven null tests, in which the guest was the host's own atom in a shaken supercell, the resistance came within 1.5% of the clean boundary's, and our margin for a real change is twice that. Without the refined run, what the guests add in the main method moved by a median 0.2% of the clean boundary's resistance, and by at most 3%, in 51 cells of 19 cases. A null test at copper's coherent twin was then 3.6% off, so without that run the margin is 7% at a boundary that reflects under a tenth.", "lab_check": "We found no usable measurement of what a known amount of an impurity adds to a boundary's resistance. On elemental metals' clean boundaries this method missed its lab check, as in earlier studies, since real polycrystals resisted up to several times as much.", "the_dilute_site": {"about": "In r²SCAN, PBEsol and RPBE, on r²SCAN's structures, scaled to each method's lattice, at a fixed length and at 0 K. A negative energy favours the boundary over the guest's lowest such site in the bulk. In 20 tests, twice the area moved such an energy by about 0.04 eV on average (3 to 6% of the mean size), and by 0.2 eV at most. The lab check above isn't of these energies.", "sort": "an added atom", "distance_from_the_boundary's_plane_A": 0.94, "segregation_energy_eV": {"r²SCAN": -1.18, "PBEsol": -1.01, "RPBE": -1.02}}, "by_coverage": [{"guests_per_nm2": 0.95, "guests'_spacing_along_their_rows_and_between_those_A": [8.2, 12.9], "doubts": ["Some of these results are doubtful; see the notes after them."], "results": {"r²SCAN": {"specific_resistance_fOhm_m2": 1.89, "conductance_per_fOhm_m2": 0.2766, "perfect_crystal's_ballistic_conductance_per_fOhm_m2": 0.579, "percent_of_channels_reflected": 52.2, "program's_estimate_of_the_k_sum's_error_in_the_conductance_percent": 0.7}, "PBEsol": {"specific_resistance_fOhm_m2": 1.84, "conductance_per_fOhm_m2": 0.2812, "perfect_crystal's_ballistic_conductance_per_fOhm_m2": 0.581, "percent_of_channels_reflected": 51.6, "program's_estimate_of_the_k_sum's_error_in_the_conductance_percent": 0.7}, "LAK": {"specific_resistance_fOhm_m2": 1.91, "conductance_per_fOhm_m2": 0.2744, "perfect_crystal's_ballistic_conductance_per_fOhm_m2": 0.577, "percent_of_channels_reflected": 52.5, "program's_estimate_of_the_k_sum's_error_in_the_conductance_percent": 0.7}}, "clean_boundary's_specific_resistance_fOhm_m2": {"r²SCAN": 1.79, "PBEsol": 1.76, "LAK": 1.81}, "added_resistance_fOhm_m2": {"r²SCAN": 0.1, "PBEsol": 0.08, "LAK": 0.1}, "added_as_percent_of_the_clean": {"r²SCAN": 5, "PBEsol": 4, "LAK": 6}, "agreement": "All 3 methods with a value have it raise the resistance, by 4% to 6%.", "in_r²SCAN": {"guest's_neighbours_within_1.25_times_its_shortest_bonds_A": {"Al": [1.92, 1.94, 1.96, 1.96], "Sc": [2.27]}, "widening_over_the_clean_boundary_A": 0.03, "grains'_slide_from_the_start_A": 0.03, "largest_change_in_a_distance_under_3.5_A_from_the_start_A": 0.01, "guest's_Bader_charge_e": "left out, as the program doubted its basins"}, "notes_on_the_results": {"doubts": ["In r²SCAN and PBEsol and LAK this cell or the clean one lacks the second, refined self-consistent run, so their difference is less sure."]}}, {"guests_per_nm2": 1.89, "guests'_spacing_along_their_rows_and_between_those_A": [4.1, 12.9], "doubts": ["Some of these results are doubtful; see the notes after them."], "results": {"r²SCAN": {"specific_resistance_fOhm_m2": 2.26, "conductance_per_fOhm_m2": 0.2507, "perfect_crystal's_ballistic_conductance_per_fOhm_m2": 0.578, "percent_of_channels_reflected": 56.6, "program's_estimate_of_the_k_sum's_error_in_the_conductance_percent": 0.8}, "PBEsol": {"specific_resistance_fOhm_m2": 2.23, "conductance_per_fOhm_m2": 0.2531, "perfect_crystal's_ballistic_conductance_per_fOhm_m2": 0.581, "percent_of_channels_reflected": 56.4, "program's_estimate_of_the_k_sum's_error_in_the_conductance_percent": 0.7}, "LAK": {"specific_resistance_fOhm_m2": 2.27, "conductance_per_fOhm_m2": 0.2495, "perfect_crystal's_ballistic_conductance_per_fOhm_m2": 0.577, "percent_of_channels_reflected": 56.7, "program's_estimate_of_the_k_sum's_error_in_the_conductance_percent": 0.7}}, "clean_boundary's_specific_resistance_fOhm_m2": {"r²SCAN": 1.79, "PBEsol": 1.76, "LAK": 1.81}, "added_resistance_fOhm_m2": {"r²SCAN": 0.47, "PBEsol": 0.47, "LAK": 0.46}, "added_as_percent_of_the_clean": {"r²SCAN": 26, "PBEsol": 27, "LAK": 26}, "agreement": "All 3 methods with a value have it raise the resistance, by 26% to 27%.", "in_r²SCAN": {"guest's_neighbours_within_1.25_times_its_shortest_bonds_A": {"Al": [1.89, 1.91, 2.05, 2.05], "Sc": [2.22]}, "widening_over_the_clean_boundary_A": 0.04, "grains'_slide_from_the_start_A": 0.05, "largest_change_in_a_distance_under_3.5_A_from_the_start_A": 0.12, "guest's_Bader_charge_e": "left out, as the program doubted its basins"}, "notes_on_the_results": {"doubts": ["In r²SCAN and PBEsol and LAK this cell or the clean one lacks the second, refined self-consistent run, so their difference is less sure."]}}], "the_boundary": {"about": "In r²SCAN, for the clean boundary in the periodic bicrystal. A bond joins unlike atoms within 3.61 Å. An atom is disturbed if its neighbours lie, as a root mean square, over a tenth of the shortest bond from their places in either grain.", "lattice_constants_A": [4.087, 4.087, 4.087], "energy_J_m2": 0.948, "excess_volume_A3_per_A2": 0.36, "repeat's_area_A2": 52.8, "the_boundary's_plane_is": "no mirror or glide plane", "disturbed_atoms_per_nm2": 36.0, "net_bonds_missing_per_nm2": 7.6, "shortest_distances_A": {"bicrystal": {"Al–Al": 2.54, "Al–Sc": 2.85, "Sc–Sc": 3.39}, "bulk": {"Al–Al": 2.89, "Al–Sc": 2.89, "Sc–Sc": 4.09}}}, "structure_at_1.89_guests_per_nm2": {"guest's_place_among_the_atoms_between_counted_from_0": 34, "repeat_in_the_plane_A": [[4.0866, 0.0, 0.0], [0.0, 12.923, 0.0]], "lower_crystal": {"fills_the_heights_below_A": 4.194, "vectors_A": [[4.0866, 0.0, 0.0], [0.0, 12.923, 0.0], [0.0, -3.8769, 1.2923]], "atoms_A": [["Sc", 3.065, 8.665, 7.101], ["Al", 5.108, 6.727, 7.748], ["Al", 5.108, 9.311, 9.04], ["Al", 3.065, 7.373, 9.686]]}, "atoms_between_A": [["Al", 3.065, 9.957, 4.521], ["Sc", 3.065, 3.503, 4.523], ["Al", 1.022, 8.02, 5.173], ["Al", 1.022, 1.564, 5.168], ["Al", 3.065, 6.085, 5.823], ["Sc", 3.065, 12.553, 5.808], ["Al", 1.022, 4.158, 6.469], ["Al", 1.022, 10.605, 6.454], ["Al", 3.065, 2.219, 7.105], ["Sc", 3.065, 8.661, 7.127], ["Al", 1.022, 0.28, 7.735], ["Al", 1.022, 6.729, 7.763], ["Al", 3.065, 11.258, 8.376], ["Sc", 3.065, 4.799, 8.424], ["Al", 1.022, 9.302, 9.053], ["Al", 1.022, 2.865, 9.066], ["Sc", 3.065, 0.916, 9.666], ["Al", 3.065, 7.367, 9.759], ["Al", 1.022, 11.914, 10.306], ["Al", 1.022, 5.481, 10.378], ["Sc", 3.065, 9.965, 10.91], ["Al", 3.065, 3.459, 11.02], ["Al", 1.021, 1.538, 11.641], ["Al", 1.022, 8.081, 11.786], ["Al", 3.065, 12.492, 12.297], ["Sc", 3.065, 6.047, 12.385], ["Al", 1.022, 4.058, 12.705], ["Al", 1.021, 10.676, 12.776], ["Sc", 3.065, 2.231, 13.791], ["Al", 1.021, 0.222, 14.002], ["Sc", 3.065, 8.996, 14.219], ["Al", 1.022, 6.787, 14.223], ["Al", 1.021, 4.195, 15.25], ["Al", 1.022, 10.767, 15.422], ["N", 3.065, 10.774, 15.548], ["Al", 3.065, 12.677, 15.739], ["Al", 3.065, 6.238, 15.818], ["Al", 1.021, 8.114, 16.521], ["Sc", 1.021, 1.584, 16.535], ["Al", 3.065, 3.545, 17.027], ["Al", 3.065, 9.927, 17.238], ["Sc", 1.021, 5.487, 17.819], ["Al", 1.021, 11.986, 17.929], ["Al", 3.065, 7.424, 18.419], ["Al", 3.065, 0.95, 18.459], ["Al", 1.021, 2.907, 19.086], ["Sc", 1.021, 9.36, 19.14], ["Al", 3.065, 4.837, 19.739], ["Al", 3.065, 11.33, 19.765], ["Al", 1.021, 6.778, 20.407], ["Sc", 1.021, 0.348, 20.443], ["Al", 3.065, 2.272, 21.051], ["Al", 3.065, 8.728, 21.063], ["Sc", 1.021, 4.199, 21.689], ["Al", 1.021, 10.675, 21.721], ["Al", 3.065, 12.611, 22.37], ["Al", 3.065, 6.136, 22.337], ["Al", 1.021, 1.63, 23.009], ["Sc", 1.021, 8.082, 23.003], ["Al", 3.065, 3.561, 23.646], ["Al", 3.065, 10.022, 23.655], ["Al", 1.021, 5.489, 24.289], ["Sc", 1.021, 11.962, 24.303], ["Al", 3.065, 7.426, 24.939], ["Al", 3.065, 0.976, 24.944]], "upper_crystal": {"fills_the_heights_above_A": 25.272, "vectors_A": [[-4.0866, 0.0, 0.0], [0.0, -12.923, 0.0], [0.0, 3.8769, 1.2923]], "atoms_A": [["Sc", 1.021, 9.369, 19.134], ["Al", -1.022, 11.308, 19.78], ["Al", -1.022, 8.723, 21.072], ["Al", 1.021, 10.662, 21.718]]}}, "run_times": ["r²SCAN relaxation between two leads, in our DFT code (108 atoms): 12 s on one H200.", "r²SCAN relaxation of a bicrystal and its third vector, in our DFT code, 4 runs (88 to 177 atoms): 80 to 255 s each on 32 vCPUs (AMD EPYC 9755, Intel Xeon).", "r²SCAN relaxation between two leads, in our DFT code, 2 runs (109 to 217 atoms): 164 to 321 s each on 32 vCPUs (AMD EPYC 9755, Intel Xeon).", "r²SCAN transmission in our DFT code, 3 runs (156 to 313 atoms): 96 to 336 s each on one H100.", "PBEsol transmission in our DFT code, 3 runs (156 to 313 atoms): 94 to 290 s each on one H100.", "LAK transmission in our DFT code, 3 runs (156 to 313 atoms): 126 to 365 s each on one H100."]}